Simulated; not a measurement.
{"formula": "CeOs4B4", "space_group": "P4_2/n", "property": "band gap", "method": {"name": "HSE06, without phonons or spin–orbit coupling", "program": "dft", "known_error": "In our tests HSE06 closed several narrow gaps, of up to 0.3 eV, and an optical one of 0.75 eV. A zero can also be false where the real crystal has a lower symmetry."}, "notes": ["The remaining notes are on the crystal's structure and ground state.", "r²SCAN leaves the 4f electron of trivalent Ce at the Fermi level, which can make an insulator a metal. A partly filled 4f shell has several states in r²SCAN, and a calculation can end in one that is up to 0.1 eV per atom above the lowest.", "r²SCAN can choose the wrong magnetic order, or give one to a crystal that really has none."], "caution": "The crystal's structure or ground state is in some doubt; see the notes after the results.", "values": {"band_gap_eV": 0.0, "sizes_of_the_largest_moments_within_atomic_spheres_μB": {"Ce": 0.87}}, "structure": {"origin_choice": 2, "cell": {"a": 7.551, "c": 3.998}, "sites": [["Ce", "2a", 0.25, 0.25, 0.25], ["Os", "8g", 0.1056, 0.6418, 0.1397], ["B", "8g", 0.0313, 0.9131, 0.1392]], "relaxed_in": "r²SCAN", "starting_structure": "a calculated one from the Materials Project"}, "ground_state": {"method": "r²SCAN", "program": "dft", "energy_above_hull_meV_per_atom": 0, "band_gap_eV": 0.06, "band_gap_with_spin_orbit_eV": 0.0, "magnetic_order": "antiferromagnetic"}, "notes_on_the_results": {"notes": ["The valence and conduction bands overlap, by at least 0.20 eV.", "The remaining notes are on the crystal's structure and ground state.", "DFT often gives a metal weak moments that the real one lacks, so this one's may not be real."]}, "run_times": {"this_property": ["HSE06 single point with band energies, 2 runs (36 atoms, 3×3×3 k-mesh, bands at 5 k-points, spin-polarised): 15 min each on 32 vCPUs.", "PBEsol+U single point, 2 runs (36 atoms, 2×2×2 k-mesh, spin-polarised): 43 to 66 s each on 4 vCPUs (Intel Xeon 6975P-C).", "PBEsol+U search for the lowest filling of the orbitals (36 atoms, 2×2×2 k-mesh, spin-polarised, light settings): 4.7 min on 4 vCPUs (Intel Xeon 6975P-C).", "Together these used 16 vCPU-hours."]}}